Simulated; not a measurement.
{"series": "Capture at the levels of Cl_C–N_C in 4H-SiC", "what_changes": "the charge", "about": "These values are gathered from the members' own records, and the series may have further members that aren't given here. A pair of members is compared in the methods that have both. The methods disagree on it if two put it in opposite orders, each by more than any stated margin, and it's otherwise too close to tell if one is within that margin. Signs are counted likewise. A percentage is null where the mean size is within the margin. Agreement between methods doesn't show that they're right.", "quantities": [{"quantity": "the level above the valence band, in eV", "methods_and_checks": ["DFT, in supercells of 120 to 224 sites, with the screened hybrid HSE06, r²SCAN with 1/ε∞ of exact exchange (DD-r²SCAN), the middle-range hybrid HISS and plain r²SCAN. Each has its own band edges and its own curves, along the line between the two charges' minima. A small v is a vacancy. HSE06's levels passed their lab check, missing 55 measured ones, mostly in Si, Ge and GaN, by 0.13 eV on average (10% of the gap), while HISS's and r²SCAN's failed it. HSE06's differences within a host missed by 0.14 eV, nearly their own mean size, its only three in oxides were about 0.4 eV too shallow, and no gate oxide or silicon nitride was checked."], "members": [{"member": "(+3/+2)", "note": "It lies on the hexagonal site of C and the hexagonal site of C. Its own record has further notes.", "HSE06": 1.37, "DD-r²SCAN": 1.56, "HISS": 1.62, "r²SCAN": 1.06}, {"member": "(+2/+1)", "note": "It lies on the hexagonal site of C and the hexagonal site of C.", "HSE06": 2.32, "DD-r²SCAN": 2.4, "HISS": 2.68, "r²SCAN": 1.83}, {"member": "(+1/0)", "note": "It lies on the hexagonal site of C and the hexagonal site of C. Its own record has further notes.", "HSE06": 2.57, "DD-r²SCAN": 2.75, "HISS": 2.97, "r²SCAN": 2.16}, {"member": "(0/-1)", "note": "It lies on the hexagonal site of C and the hexagonal site of C. Its own record has further notes.", "HSE06": 3.06, "DD-r²SCAN": 3.15, "HISS": 3.45, "r²SCAN": 2.57}], "agreement": {"margin": 0.03, "all methods": {"on_each_member's_sign": {"agree": 4, "disagree": 0}, "on_each_pair's_order": {"agree": 6, "disagree": 0}}, "DD-r²SCAN against HSE06": {"on_each_member's_sign": {"agree": 4, "disagree": 0}, "on_each_pair's_order": {"agree": 6, "disagree": 0}, "mean_difference": 0.135, "mean_absolute_difference_as_percent_of_the_mean_size": 5.8, "mean_absolute_difference_in_changes_between_members_as_percent_of_their_mean_size": 7.9}, "HISS against HSE06": {"on_each_member's_sign": {"agree": 4, "disagree": 0}, "on_each_pair's_order": {"agree": 6, "disagree": 0}, "mean_difference": 0.35, "mean_absolute_difference_as_percent_of_the_mean_size": 15.0, "mean_absolute_difference_in_changes_between_members_as_percent_of_their_mean_size": 9.0}, "r²SCAN against HSE06": {"on_each_member's_sign": {"agree": 4, "disagree": 0}, "on_each_pair's_order": {"agree": 6, "disagree": 0}, "mean_difference": -0.425, "mean_absolute_difference_as_percent_of_the_mean_size": 18.2, "mean_absolute_difference_in_changes_between_members_as_percent_of_their_mean_size": 11.7}}}, {"quantity": "the mean of the two charges' relaxation energies, in eV", "methods_and_checks": ["DFT, in supercells of 120 to 224 sites, with the screened hybrid HSE06, r²SCAN with 1/ε∞ of exact exchange (DD-r²SCAN), the middle-range hybrid HISS and plain r²SCAN. Each has its own band edges and its own curves, along the line between the two charges' minima. A small v is a vacancy. These missed their lab check: 20 in HSE06, mostly in GaN, were too large by 0.17 eV on average (53% of their mean), as an offset and not a factor, though changes within a host were good to 28%."], "members": [{"member": "(+3/+2)", "note": "It lies on the hexagonal site of C and the hexagonal site of C. Its own record has further notes.", "HSE06": 0.97, "DD-r²SCAN": 1.01, "HISS": 1.13, "r²SCAN": 0.88}, {"member": "(+2/+1)", "note": "It lies on the hexagonal site of C and the hexagonal site of C.", "HSE06": 0.56, "DD-r²SCAN": 0.66, "HISS": 0.68, "r²SCAN": 0.56}, {"member": "(+1/0)", "note": "It lies on the hexagonal site of C and the hexagonal site of C. Its own record has further notes.", "HSE06": 0.47, "DD-r²SCAN": 0.52, "HISS": 0.57, "r²SCAN": 0.44}, {"member": "(0/-1)", "note": "It lies on the hexagonal site of C and the hexagonal site of C. Its own record has further notes. HSE06's and r²SCAN's rest on an extended curve.", "HSE06": 0.6, "DD-r²SCAN": 0.69, "HISS": 0.71, "r²SCAN": 0.6}], "agreement": {"margin": 0.03, "all methods": {"on_each_member's_sign": {"agree": 4, "disagree": 0}, "on_each_pair's_order": {"agree": 5, "disagree": 0}}, "DD-r²SCAN against HSE06": {"on_each_member's_sign": {"agree": 4, "disagree": 0}, "on_each_pair's_order": {"agree": 5, "disagree": 0}, "mean_difference": 0.07, "mean_absolute_difference_as_percent_of_the_mean_size": 10.8, "mean_absolute_difference_in_changes_between_members_as_percent_of_their_mean_size": 14.3}, "HISS against HSE06": {"on_each_member's_sign": {"agree": 4, "disagree": 0}, "on_each_pair's_order": {"agree": 5, "disagree": 0}, "mean_difference": 0.122, "mean_absolute_difference_as_percent_of_the_mean_size": 18.8, "mean_absolute_difference_in_changes_between_members_as_percent_of_their_mean_size": 12.3}, "r²SCAN against HSE06": {"on_each_member's_sign": {"agree": 4, "disagree": 0}, "on_each_pair's_order": {"agree": 6, "disagree": 0}, "mean_difference": -0.03, "mean_absolute_difference_as_percent_of_the_mean_size": 4.6, "mean_absolute_difference_in_changes_between_members_as_percent_of_their_mean_size": 19.5}}}, {"quantity": "the classical barrier to capturing an electron, in eV, where the level is in the gap and the curves give one under 2.5", "methods_and_checks": ["DFT, in supercells of 120 to 224 sites, with the screened hybrid HSE06, r²SCAN with 1/ε∞ of exact exchange (DD-r²SCAN), the middle-range hybrid HISS and plain r²SCAN. Each has its own band edges and its own curves, along the line between the two charges' minima. A small v is a vacancy. These missed their lab check: half of 16 in HSE06 were 0.12 to 2.3 eV where the measured activation energy is under 0.09, so a high one doesn't show that the real capture is slow."], "members": [{"member": "(+3/+2)", "note": "It lies on the hexagonal site of C and the hexagonal site of C. Its own record has further notes. HSE06's is not found, as the level stops moving."}, {"member": "(+2/+1)", "note": "It lies on the hexagonal site of C and the hexagonal site of C. HSE06's is 0.1 to 0.3, by where the extension begins."}, {"member": "(+1/0)", "note": "It lies on the hexagonal site of C and the hexagonal site of C. Its own record has further notes.", "HSE06": 0.03, "HISS": 0.04, "r²SCAN": 0.01}, {"member": "(0/-1)", "note": "It lies on the hexagonal site of C and the hexagonal site of C. Its own record has further notes.", "DD-r²SCAN": 0.03, "HISS": 0.08}]}, {"quantity": "the classical barrier to capturing a hole, in eV, where the level is in the gap and the curves give one under 2.5", "methods_and_checks": ["DFT, in supercells of 120 to 224 sites, with the screened hybrid HSE06, r²SCAN with 1/ε∞ of exact exchange (DD-r²SCAN), the middle-range hybrid HISS and plain r²SCAN. Each has its own band edges and its own curves, along the line between the two charges' minima. A small v is a vacancy. These missed their lab check: half of 16 in HSE06 were 0.12 to 2.3 eV where the measured activation energy is under 0.09, so a high one doesn't show that the real capture is slow."], "members": [{"member": "(+3/+2)", "note": "It lies on the hexagonal site of C and the hexagonal site of C. Its own record has further notes.", "HSE06": 0.0, "DD-r²SCAN": 0.02, "HISS": 0.02, "r²SCAN": 0.01}, {"member": "(+2/+1)", "note": "It lies on the hexagonal site of C and the hexagonal site of C."}, {"member": "(+1/0)", "note": "It lies on the hexagonal site of C and the hexagonal site of C. Its own record has further notes. HSE06's, DD-r²SCAN's, HISS's and r²SCAN's rest on an extended curve."}, {"member": "(0/-1)", "note": "It lies on the hexagonal site of C and the hexagonal site of C. Its own record has further notes. HSE06's is over 0.6."}]}]}